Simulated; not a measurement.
{"formula": "BaGe(PO4)2", "space_group": "C2/m", "property": "point defect", "of": {"defect": "interstitial O"}, "method": {"name": "HSE06 supercell at one k-point, with the atoms held where r²SCAN left them after a search in PBEsol, and corrected for its size", "program": "VASP 6.6.1, with our DFT code for the band gap and the permittivities, and pydefect 0.10.1 for the correction", "known_error": "This sort of defect wasn't checked systematically, but donors' levels deeper than 0.1 eV were 0.3 eV from measured ones on average, and anion vacancies' 0.5 eV."}, "notes": ["Charges from +2 to −2 were calculated, in a supercell of 96 atoms whose images lie 10.6 Å apart. There, at one mean-value k-point, away from Γ, VASP relaxed 18 defect structures with PBEsol, and then, with r²SCAN, the best at each charge that the defect held. A relaxation stops, often at its first step in the second functional, once it is predicted to gain under 4 meV more in the first or 8 meV in the second, and that gain is counted. One that runs out of steps may have up to 50 meV left. The size correction (after Kumagai and Oba) uses a static permittivity of 7.1 to 10.5 by axis.", "Each charge's spin was chosen at a k-point that splits degenerate levels, and in PBEsol unless another came close there, so a higher one may be the true one. Only its likeliest places were calculated, so a lower one may have been missed. Only the nearest neighbours are listed, so longer bonds may be left out.", "The remaining notes are on the crystal's structure and ground state.", "The gap in r²SCAN is typically 20 to 30% too narrow, by our tests."], "caution": "Some of these results are doubtful; see the notes after them.", "values": {"host_band_gap_eV": 6.54, "stable_charges": [1, 0, -2], "transition_levels": [{"charges": "+1/0", "above_valence_band_eV": 1.49, "below_conduction_band_eV": 5.05}, {"charges": "0/-2", "above_valence_band_eV": 3.43, "below_conduction_band_eV": 3.11}]}, "structure": {"cell": {"a": 7.978, "b": 5.091, "c": 7.735, "beta": 95.07}, "sites": [["Ba", "2a", 0, 0, 0], ["Ge", "2c", 0, 0, 0.5], ["P", "4i", 0.3694, 0, 0.696], ["O", "4i", 0.2291, 0, 0.5493], ["O", "4i", 0.3174, 0, 0.8794], ["O", "8j", 0.0189, 0.253, 0.3244]], "relaxed_in": "r²SCAN", "starting_structure": "a measured one from the Crystallography Open Database"}, "ground_state": {"method": "r²SCAN", "program": "our DFT code", "energy_above_hull_meV_per_atom": 0, "magnetic_order": "none"}, "notes_on_the_results": {"notes": ["VASP then ran HSE06 on four of the defect's structures and on the perfect cell, with the atoms held. Those are the states that were stable in r²SCAN or might become so, and the hybrid hasn't tested any other charge. The valence-band top is the perfect cell's highest level, moved by r²SCAN's step from its k-point to the true top, and the gap of 6.5 eV is HSE06's by our DFT code.", "As the Fermi level rises through the gap, the defect's charge goes from +1 to 0, then −2. (+1/0) lies 1.49 eV above the valence-band top and 5.05 eV below the conduction-band bottom. (0/−2) lies 3.43 eV above the valence-band top and 3.11 eV below the conduction-band bottom. It takes more than one electron at once (negative U), and there the charge −1 lies 0.17 eV higher.", "Counting from the valence-band top, the study from r²SCAN's energies, in the same gap, has (+1/0) at 1.47 eV; (0/−2) at 3.37 eV.", "At a charge of −2, it has 1 P at 1.51 Å, and one P atom has moved 0.9 Å towards it. At a charge of 0, it has 1 O at 1.51 Å. At a charge of +1, with one unpaired electron and 67% of the atoms' spin on one O, it has 1 O at 1.35 Å.", "At a charge of +1, HSE06 leaves a force of 1.1 eV/Å, net of any in the perfect cell, on an atom, so that state might gain up to some tenths of an eV by relaxing.", "HSE06 often makes so wide a gap too narrow, by a few tenths of an eV or, in the widest, by over 2 eV, so levels may lie further from one edge or both than is given, and one just inside the true gap may be missed."]}, "run_times": {"this_property": ["Our DFT code, r²SCAN single point (12 atoms, 64 k-points): 8 s on 4 vCPUs (AMD EPYC).", "Our DFT code, HSE06 single point with band energies (12 atoms, 36 k-points, bands at 2 k-points): 40 s on 16 vCPUs (AMD EPYC).", "Our DFT code, r²SCAN single point with band energies (12 atoms, 147 k-points, bands at 4 k-points): 11 s on 4 vCPUs (AMD EPYC).", "Our DFT code, r²SCAN DFPT Γ-point phonons, permittivity and Born charges with their ground state (12 atoms, 64 k-points, further k-points of its own for the field's response): 19 s on 16 vCPUs (AMD EPYC).", "pydefect, finite-size charge corrections, 18 runs: 2 to 3 s each on 4 vCPUs, summing to 44 s.", "Its runs, timed or not, include those on the perfect crystal, and the semilocal search for the defect's structures."]}}